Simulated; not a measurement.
{"formula": "C14H20CoCuN4O12", "space_group": "P-1", "property": "Bader charges", "method": {"name": "r²SCAN+rVV10, with Bader's analysis of the density", "program": "our DFT code", "known_error": "In our tests on over 100 crystals, our DFT code's and VASP's mean charges of an element differed by 0.01 e in the median, and by about 0.3 e at most, in perchlorates, where our DFT code's match a calculation with all the electrons."}, "notes": ["Sites are numbered by element in the order of the structure's list, and are given only where an element's atoms differ by 0.05 e or more.", "A Bader charge is not an oxidation state: in a salt it's usually smaller, and in an alloy it also counts how the atoms share the space.", "Our own script averages the atoms' charges, and gives any maximum of the density on a bond between two like atoms of a non-metal or metalloid to those atoms.", "The remaining notes are on the crystal's structure and ground state.", "r²SCAN binds monovalent Cu in oxides too weakly against divalent Cu and the metal, by about 0.1 eV for each Cu atom in our test against measurement. So it makes Cu₂O unstable against CuO and Cu, though the real one is stable.", "Without a U, the gap in r²SCAN+rVV10 of a compound with moments on an open d shell can be several times too narrow.", "r²SCAN+rVV10 can choose the wrong magnetic order, or give one to a crystal that really has none."], "caution": "Some of these results are doubtful; see the notes after them.", "values": {"mean_charges_e": null}, "structure": {"cell": {"a": 7.031, "b": 8.321, "c": 9.216, "alpha": 103.3, "beta": 105.87, "gamma": 108.16}, "sites": [["N", "2i", -0.0047, 0.7502, 0.9536], ["N", "2i", 0.3152, 0.1204, 0.0411], ["H", "2i", -0.0042, 0.707, 0.8408], ["H", "2i", 0.1288, 0.7518, 0.0337], ["H", "2i", 0.1791, 0.3498, 0.9132], ["H", "2i", 0.2464, 0.5119, 0.1027], ["H", "2i", 0.2711, 0.3684, 0.4364], ["H", "2i", 0.3257, 0.553, 0.4067], ["H", "2i", 0.3341, 0.0911, 0.9338], ["H", "2i", 0.4072, 0.0739, 0.1125], ["H", "2i", 0.4241, 0.3479, 0.243], ["H", "2i", 0.4653, 0.6086, 0.9005], ["Cu", "1a", 0, 0, 0], ["Co", "1g", 0, 0.5, 0.5], ["C", "2i", 0.1052, 0.8218, 0.438], ["C", "2i", 0.1513, 0.9859, 0.3965], ["C", "2i", 0.2055, 0.3698, 0.0396], ["C", "2i", 0.2562, 0.8647, 0.5983], ["C", "2i", 0.3433, 0.1262, 0.5328], ["C", "2i", 0.387, 0.3173, 0.1144], ["C", "2i", 0.4072, 0.053, 0.66], ["O", "2i", 0.0396, 0.3331, 0.6402], ["O", "2i", 0.0503, 0.0097, 0.2762], ["O", "2i", 0.2046, 0.4472, 0.3979], ["O", "2i", 0.2466, 0.7503, 0.6671], ["O", "2i", 0.43, 0.2841, 0.538], ["O", "2i", 0.4456, 0.8654, 0.2054]], "relaxed_in": "r²SCAN+rVV10", "starting_structure": "a measured one from the Crystallography Open Database"}, "ground_state": {"method": "r²SCAN+rVV10", "program": "our DFT code", "energy_above_hull_meV_per_atom": 202, "magnetic_order": "ferrimagnetic", "kind_of_order_is_decided_in_this_method": false}, "notes_on_the_results": {"notes": ["A run for this analysis departs from the ground state's: a moment differs by 1.64 μB. So one of the two isn't converged, or they are in different states. For that reason its figures, which follow, don't count as the crystal's values.", "Bader charges, in e, as each element's mean: N −1.12, H +0.32, Cu +1.11, Co +1.33, C +0.72 and O −1.21.", "Where an element's atoms differ, their charges by site are: H1 +0.45, H2 +0.44, H3 +0.07, H4 +0.04, H5 +0.65, H6 +0.65, H7 +0.42, H8 +0.44, H9 +0.04, H10 +0.04, C1 +0.84, C2 +0.94, C3 +0.31, C4 +0.84, C5 +0.85, C6 +0.34, C7 +0.93, O1 −1.18, O2 −1.21, O3 −1.24, O4 −1.18, O5 −1.23 and O6 −1.22.", "The atoms' regions have mean volumes, in Å³, of: N 12.8, H 4.3, Cu 10.0, Co 9.9, C 7.2 and O 16.5.", "The remaining notes are on the crystal's structure and ground state.", "The magnetic order is undecided, since the lowest states are too close to rank with confidence."]}, "run_times": {"this_property": ["Our DFT code, r²SCAN+rVV10 single point with Bader charges (52 atoms, 96 k-points, spin-polarised): 3.9 min on 16 vCPUs (AMD EPYC)."]}}